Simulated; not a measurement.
{"series": "Quadrupole couplings: pairs of H in oxygen vacancies in amorphous Ga–Zn oxide (Ga:Zn = 1:1)", "what_changes": "the site", "about": "These values are gathered from the members' own records, and the series may have further members that aren't given here. A pair of members is compared in the methods that have both. The methods disagree on it if two put it in opposite orders, each by more than any stated margin, and it's otherwise too close to tell if one is within that margin. Signs are counted likewise. A percentage is null where the mean size is within the margin. Agreement between methods doesn't show that they're right.", "quantities": [{"quantity": "the size of ⁷¹Ga's C_Q at the nearest metal to an H on metal at charge 0, in MHz", "methods_and_checks": ["Plane-wave PAW DFT in VASP 6.6.1, with the potentials In_d, Ga_d_GW, Zn, O and H, at 450 eV, in a periodic amorphous cell of about 72 metal atoms, made self-consistent at the one k-point (¼, ¼, ¼). Each run begins with a rough one in PBEsol, which in a charged cell gives a BRMIX warning, as it starts from neutral atoms. Every run is a single point at a structure that r²SCAN relaxed in our DFT code, in a cell that a learned potential had quenched. A defect's structure is a minimum from a search about one site. It needn't be the lowest there, nor its charge the stable one. The cell has one defect for about 100 O, and a uniform background cancels any charge. Its O are matched to the perfect film's by the least movement, which also names any vacant site, and a distance from the defect is from the nearest of that site and its H. r²SCAN and LAK are meta-GGAs, and HSE06 is a screened hybrid. A quadrupole coupling, as NMR sees it, is C_Q = eQV_zz/h, where V_zz is the largest principal value in size of the electric field gradient at the nucleus, with the atoms at rest and no spin. η is that tensor's asymmetry, from 0 to 1, and near 1 the sign of C_Q means little. Q is 2.85783 for ²H, −25.58 for ¹⁷O, 772 for ¹¹⁵In, 107 for ⁷¹Ga and 122 for ⁶⁷Zn, in mb (Pyykkö, Mol. Phys. 116, 1328, 2018), the last good to 8%. The cores are frozen, so their polarisation is left out. The atoms described are any H, any hydroxyl's O, the nearest metal to any H on metal and, where electrons are trapped, the nearby metal or pair of metals whose spheres gain most s electrons in r²SCAN. Beside an H, those must also match the metals that hold the electrons in our DFT code. If that leaves no O or no metal, the most changed one is added, which is that within 4 Å whose 1s level the defect moves most, up or down. In, Ga and Zn count as bonded to O within 2.65, 2.35 and 2.5 Å, and to H within 2.45, 2.2 and 2.25, and H to O within 1.3. Against PySCF's r²SCAN with all electrons in 11 small molecules, the gradients at In, Ga and Zn were on average 10 to 12% too small with the usual potentials, and 2 to 4% with semicore ones, which free the next s and p shells. With either they were about 4% too small at O, and 3% too large at H. In four cells of amorphous InGaZnO₄, semicore potentials raised In's by 10%, Ga's by 9% and Zn's by 4%. No value here is corrected for that. In five defects' cells with the usual potentials, a cutoff of 600 eV or four k-points moved an element's in r²SCAN by under 1% on average. No larger cell was tried, and no second code has repeated a film. Against seven measured couplings of Zn, Ga and O in crystalline oxides and hydroxides, r²SCAN's median miss was 20%, which misses our bar of 15%, LAK's 20% and HSE06's 18%. r²SCAN's were 20 to 26% too small at three Ga, 43% at the one Zn, and up to 17% too large at three O. With semicore potentials, which we tried afterwards, its median miss was 18%. We found none at In or H, or in a film."], "members": [{"member": "cell 1, site 138, Ga 13 (3 O and 1 H)", "r²SCAN": 19.7, "LAK": 19.7, "HSE06": 20.9}, {"member": "cell 3, site 78, Ga 19 (3 O and 1 H)", "r²SCAN": 17.4, "LAK": 17.4, "HSE06": 17.8}, {"member": "cell 4, site 72, Ga 13 (4 O and 1 H)", "note": "Its form leaves a lasting rearrangement of the film.", "r²SCAN": 17.4, "LAK": 17.3, "HSE06": 17.6}, {"member": "cell 5, site 101, Ga 26 (3 O and 1 H)", "note": "Its form leaves a lasting rearrangement of the film.", "r²SCAN": 28.8, "LAK": 28.4, "HSE06": 29.4}, {"member": "cell 6, site 89, Ga 13 (4 O and 1 H)", "note": "Its form leaves a lasting rearrangement of the film.", "r²SCAN": 16.1, "LAK": 16.2, "HSE06": 16.7}, {"member": "cell 6, site 89, Ga 6 (3 O and 1 H)", "note": "Its form leaves a lasting rearrangement of the film.", "r²SCAN": 15.1, "LAK": 14.9, "HSE06": 15.6}, {"member": "cell 7, site 116, Ga 8 (4 O and 1 H)", "r²SCAN": 24.0, "LAK": 24.3, "HSE06": 24.5}, {"member": "cell 7, site 116, Ga 9 (3 O and 1 H)", "r²SCAN": 32.4, "LAK": 32.2, "HSE06": 33.1}, {"member": "cell 8, site 152, Ga 19 (3 O and 1 H)", "r²SCAN": 8.8, "LAK": 8.8, "HSE06": 9.2}], "agreement": {"margin": 0.2, "all methods": {"on_each_member's_sign": {"agree": 9, "disagree": 0}, "on_each_pair's_order": {"agree": 35, "disagree": 0, "too_close_to_tell": 1}}, "LAK against r²SCAN": {"on_each_member's_sign": {"agree": 9, "disagree": 0}, "on_each_pair's_order": {"agree": 35, "disagree": 0, "too_close_to_tell": 1}, "mean_difference": -0.0556, "mean_absolute_difference_as_percent_of_the_mean_size": 0.7, "mean_absolute_difference_in_changes_between_members_as_percent_of_their_mean_size": 2.7}, "HSE06 against r²SCAN": {"on_each_member's_sign": {"agree": 9, "disagree": 0}, "on_each_pair's_order": {"agree": 35, "disagree": 0, "too_close_to_tell": 1}, "mean_difference": 0.567, "mean_absolute_difference_as_percent_of_the_mean_size": 2.8, "mean_absolute_difference_in_changes_between_members_as_percent_of_their_mean_size": 3.5}}}, {"quantity": "the size of ⁷¹Ga's C_Q at the nearest metal to an H on metal at charge +2, in MHz", "methods_and_checks": ["Plane-wave PAW DFT in VASP 6.6.1, with the potentials In_d, Ga_d_GW, Zn, O and H, at 450 eV, in a periodic amorphous cell of about 72 metal atoms, made self-consistent at the one k-point (¼, ¼, ¼). Each run begins with a rough one in PBEsol, which in a charged cell gives a BRMIX warning, as it starts from neutral atoms. Every run is a single point at a structure that r²SCAN relaxed in our DFT code, in a cell that a learned potential had quenched. A defect's structure is a minimum from a search about one site. It needn't be the lowest there, nor its charge the stable one. The cell has one defect for about 100 O, and a uniform background cancels any charge. Its O are matched to the perfect film's by the least movement, which also names any vacant site, and a distance from the defect is from the nearest of that site and its H. r²SCAN and LAK are meta-GGAs, and HSE06 is a screened hybrid. A quadrupole coupling, as NMR sees it, is C_Q = eQV_zz/h, where V_zz is the largest principal value in size of the electric field gradient at the nucleus, with the atoms at rest and no spin. η is that tensor's asymmetry, from 0 to 1, and near 1 the sign of C_Q means little. Q is 2.85783 for ²H, −25.58 for ¹⁷O, 772 for ¹¹⁵In, 107 for ⁷¹Ga and 122 for ⁶⁷Zn, in mb (Pyykkö, Mol. Phys. 116, 1328, 2018), the last good to 8%. The cores are frozen, so their polarisation is left out. The atoms described are any H, any hydroxyl's O, the nearest metal to any H on metal and, where electrons are trapped, the nearby metal or pair of metals whose spheres gain most s electrons in r²SCAN. Beside an H, those must also match the metals that hold the electrons in our DFT code. If that leaves no O or no metal, the most changed one is added, which is that within 4 Å whose 1s level the defect moves most, up or down. In, Ga and Zn count as bonded to O within 2.65, 2.35 and 2.5 Å, and to H within 2.45, 2.2 and 2.25, and H to O within 1.3. Against PySCF's r²SCAN with all electrons in 11 small molecules, the gradients at In, Ga and Zn were on average 10 to 12% too small with the usual potentials, and 2 to 4% with semicore ones, which free the next s and p shells. With either they were about 4% too small at O, and 3% too large at H. In four cells of amorphous InGaZnO₄, semicore potentials raised In's by 10%, Ga's by 9% and Zn's by 4%. No value here is corrected for that. In five defects' cells with the usual potentials, a cutoff of 600 eV or four k-points moved an element's in r²SCAN by under 1% on average. No larger cell was tried, and no second code has repeated a film. Against seven measured couplings of Zn, Ga and O in crystalline oxides and hydroxides, r²SCAN's median miss was 20%, which misses our bar of 15%, LAK's 20% and HSE06's 18%. r²SCAN's were 20 to 26% too small at three Ga, 43% at the one Zn, and up to 17% too large at three O. With semicore potentials, which we tried afterwards, its median miss was 18%. We found none at In or H, or in a film."], "members": [{"member": "cell 1, site 138, Ga 13 (3 O and 1 H)", "r²SCAN": 26.2, "LAK": 25.8, "HSE06": 26.7}, {"member": "cell 3, site 78, Ga 19 (3 O and 1 H)", "r²SCAN": 14.6, "LAK": 14.7, "HSE06": 15.2}, {"member": "cell 4, site 72, Ga 13 (4 O and 1 H)", "r²SCAN": 13.2, "LAK": 13.3, "HSE06": 13.9}, {"member": "cell 5, site 101, Ga 26 (3 O and 1 H)", "note": "Its form leaves a lasting rearrangement of the film.", "r²SCAN": 14.2, "LAK": 14.3, "HSE06": 15.0}, {"member": "cell 6, site 89, Ga 13 (3 O and 1 H)", "r²SCAN": 15.5, "LAK": 15.6, "HSE06": 16.1}, {"member": "cell 7, site 116, Ga 8 (3 O and 1 H)", "note": "Its form leaves a lasting rearrangement of the film.", "r²SCAN": 21.5, "LAK": 21.7, "HSE06": 22.8}, {"member": "cell 8, site 152, Ga 28 (3 O and 1 H)", "r²SCAN": 10.2, "LAK": 10.2, "HSE06": 10.8}], "agreement": {"margin": 0.2, "all methods": {"on_each_member's_sign": {"agree": 7, "disagree": 0}, "on_each_pair's_order": {"agree": 20, "disagree": 0, "too_close_to_tell": 1}}, "LAK against r²SCAN": {"on_each_member's_sign": {"agree": 7, "disagree": 0}, "on_each_pair's_order": {"agree": 21, "disagree": 0}, "mean_difference": 0.0286, "mean_absolute_difference_as_percent_of_the_mean_size": 0.9, "mean_absolute_difference_in_changes_between_members_as_percent_of_their_mean_size": 3.0}, "HSE06 against r²SCAN": {"on_each_member's_sign": {"agree": 7, "disagree": 0}, "on_each_pair's_order": {"agree": 20, "disagree": 0, "too_close_to_tell": 1}, "mean_difference": 0.729, "mean_absolute_difference_as_percent_of_the_mean_size": 4.4, "mean_absolute_difference_in_changes_between_members_as_percent_of_their_mean_size": 4.4}}}, {"quantity": "the size of ²H's C_Q at an H on metal at charge +2, in MHz", "methods_and_checks": ["Plane-wave PAW DFT in VASP 6.6.1, with the potentials In_d, Ga_d_GW, Zn, O and H, at 450 eV, in a periodic amorphous cell of about 72 metal atoms, made self-consistent at the one k-point (¼, ¼, ¼). Each run begins with a rough one in PBEsol, which in a charged cell gives a BRMIX warning, as it starts from neutral atoms. Every run is a single point at a structure that r²SCAN relaxed in our DFT code, in a cell that a learned potential had quenched. A defect's structure is a minimum from a search about one site. It needn't be the lowest there, nor its charge the stable one. The cell has one defect for about 100 O, and a uniform background cancels any charge. Its O are matched to the perfect film's by the least movement, which also names any vacant site, and a distance from the defect is from the nearest of that site and its H. r²SCAN and LAK are meta-GGAs, and HSE06 is a screened hybrid. A quadrupole coupling, as NMR sees it, is C_Q = eQV_zz/h, where V_zz is the largest principal value in size of the electric field gradient at the nucleus, with the atoms at rest and no spin. η is that tensor's asymmetry, from 0 to 1, and near 1 the sign of C_Q means little. Q is 2.85783 for ²H, −25.58 for ¹⁷O, 772 for ¹¹⁵In, 107 for ⁷¹Ga and 122 for ⁶⁷Zn, in mb (Pyykkö, Mol. Phys. 116, 1328, 2018), the last good to 8%. The cores are frozen, so their polarisation is left out. The atoms described are any H, any hydroxyl's O, the nearest metal to any H on metal and, where electrons are trapped, the nearby metal or pair of metals whose spheres gain most s electrons in r²SCAN. Beside an H, those must also match the metals that hold the electrons in our DFT code. If that leaves no O or no metal, the most changed one is added, which is that within 4 Å whose 1s level the defect moves most, up or down. In, Ga and Zn count as bonded to O within 2.65, 2.35 and 2.5 Å, and to H within 2.45, 2.2 and 2.25, and H to O within 1.3. Against PySCF's r²SCAN with all electrons in 11 small molecules, the gradients at In, Ga and Zn were on average 10 to 12% too small with the usual potentials, and 2 to 4% with semicore ones, which free the next s and p shells. With either they were about 4% too small at O, and 3% too large at H. In four cells of amorphous InGaZnO₄, semicore potentials raised In's by 10%, Ga's by 9% and Zn's by 4%. No value here is corrected for that. In five defects' cells with the usual potentials, a cutoff of 600 eV or four k-points moved an element's in r²SCAN by under 1% on average. No larger cell was tried, and no second code has repeated a film. Against seven measured couplings of Zn, Ga and O in crystalline oxides and hydroxides, r²SCAN's median miss was 20%, which misses our bar of 15%, LAK's 20% and HSE06's 18%. r²SCAN's were 20 to 26% too small at three Ga, 43% at the one Zn, and up to 17% too large at three O. With semicore potentials, which we tried afterwards, its median miss was 18%. We found none at In or H, or in a film."], "members": [{"member": "cell 1, site 138, H 161 (Ga)", "r²SCAN": 0.076, "LAK": 0.079, "HSE06": 0.076}, {"member": "cell 2, site 115, H 161 (GaZn)", "r²SCAN": 0.111, "LAK": 0.114, "HSE06": 0.113}, {"member": "cell 3, site 78, H 161 (GaZn2)", "r²SCAN": 0.055, "LAK": 0.057, "HSE06": 0.057}, {"member": "cell 4, site 72, H 161 (Ga2)", "r²SCAN": 0.071, "LAK": 0.074, "HSE06": 0.075}, {"member": "cell 5, site 101, H 161 (GaZn)", "note": "Its form leaves a lasting rearrangement of the film.", "r²SCAN": 0.066, "LAK": 0.068, "HSE06": 0.068}, {"member": "cell 6, site 89, H 161 (GaZn)", "r²SCAN": 0.074, "LAK": 0.077, "HSE06": 0.076}, {"member": "cell 7, site 116, H 161 (Ga2)", "note": "Its form leaves a lasting rearrangement of the film.", "r²SCAN": 0.066, "LAK": 0.068, "HSE06": 0.069}, {"member": "cell 8, site 152, H 161 (GaZn)", "r²SCAN": 0.077, "LAK": 0.08, "HSE06": 0.079}], "agreement": {"margin": 0.002, "all methods": {"on_each_member's_sign": {"agree": 8, "disagree": 0}, "on_each_pair's_order": {"agree": 23, "disagree": 0, "too_close_to_tell": 5}}, "LAK against r²SCAN": {"on_each_member's_sign": {"agree": 8, "disagree": 0}, "on_each_pair's_order": {"agree": 25, "disagree": 0, "too_close_to_tell": 3}, "mean_difference": 0.00263, "mean_absolute_difference_as_percent_of_the_mean_size": 3.5, "mean_absolute_difference_in_changes_between_members_as_percent_of_their_mean_size": 3.1}, "HSE06 against r²SCAN": {"on_each_member's_sign": {"agree": 8, "disagree": 0}, "on_each_pair's_order": {"agree": 23, "disagree": 0, "too_close_to_tell": 5}, "mean_difference": 0.00213, "mean_absolute_difference_as_percent_of_the_mean_size": 2.9, "mean_absolute_difference_in_changes_between_members_as_percent_of_their_mean_size": 6.9}}}, {"quantity": "the size of ²H's C_Q at an H on metal at charge 0, in MHz", "methods_and_checks": ["Plane-wave PAW DFT in VASP 6.6.1, with the potentials In_d, Ga_d_GW, Zn, O and H, at 450 eV, in a periodic amorphous cell of about 72 metal atoms, made self-consistent at the one k-point (¼, ¼, ¼). Each run begins with a rough one in PBEsol, which in a charged cell gives a BRMIX warning, as it starts from neutral atoms. Every run is a single point at a structure that r²SCAN relaxed in our DFT code, in a cell that a learned potential had quenched. A defect's structure is a minimum from a search about one site. It needn't be the lowest there, nor its charge the stable one. The cell has one defect for about 100 O, and a uniform background cancels any charge. Its O are matched to the perfect film's by the least movement, which also names any vacant site, and a distance from the defect is from the nearest of that site and its H. r²SCAN and LAK are meta-GGAs, and HSE06 is a screened hybrid. A quadrupole coupling, as NMR sees it, is C_Q = eQV_zz/h, where V_zz is the largest principal value in size of the electric field gradient at the nucleus, with the atoms at rest and no spin. η is that tensor's asymmetry, from 0 to 1, and near 1 the sign of C_Q means little. Q is 2.85783 for ²H, −25.58 for ¹⁷O, 772 for ¹¹⁵In, 107 for ⁷¹Ga and 122 for ⁶⁷Zn, in mb (Pyykkö, Mol. Phys. 116, 1328, 2018), the last good to 8%. The cores are frozen, so their polarisation is left out. The atoms described are any H, any hydroxyl's O, the nearest metal to any H on metal and, where electrons are trapped, the nearby metal or pair of metals whose spheres gain most s electrons in r²SCAN. Beside an H, those must also match the metals that hold the electrons in our DFT code. If that leaves no O or no metal, the most changed one is added, which is that within 4 Å whose 1s level the defect moves most, up or down. In, Ga and Zn count as bonded to O within 2.65, 2.35 and 2.5 Å, and to H within 2.45, 2.2 and 2.25, and H to O within 1.3. Against PySCF's r²SCAN with all electrons in 11 small molecules, the gradients at In, Ga and Zn were on average 10 to 12% too small with the usual potentials, and 2 to 4% with semicore ones, which free the next s and p shells. With either they were about 4% too small at O, and 3% too large at H. In four cells of amorphous InGaZnO₄, semicore potentials raised In's by 10%, Ga's by 9% and Zn's by 4%. No value here is corrected for that. In five defects' cells with the usual potentials, a cutoff of 600 eV or four k-points moved an element's in r²SCAN by under 1% on average. No larger cell was tried, and no second code has repeated a film. Against seven measured couplings of Zn, Ga and O in crystalline oxides and hydroxides, r²SCAN's median miss was 20%, which misses our bar of 15%, LAK's 20% and HSE06's 18%. r²SCAN's were 20 to 26% too small at three Ga, 43% at the one Zn, and up to 17% too large at three O. With semicore potentials, which we tried afterwards, its median miss was 18%. We found none at In or H, or in a film."], "members": [{"member": "cell 1, site 138, H 161 (GaZn)", "r²SCAN": 0.047, "LAK": 0.049, "HSE06": 0.048}, {"member": "cell 1, site 138, H 162 (Zn)", "r²SCAN": 0.069, "LAK": 0.072, "HSE06": 0.07}, {"member": "cell 2, site 115, H 161 (GaZn2)", "r²SCAN": 0.042, "LAK": 0.044, "HSE06": 0.044}, {"member": "cell 2, site 115, H 162 (GaZn)", "r²SCAN": 0.081, "LAK": 0.083, "HSE06": 0.085}, {"member": "cell 3, site 78, H 161 (Zn2)", "r²SCAN": 0.037, "LAK": 0.038, "HSE06": 0.038}, {"member": "cell 3, site 78, H 162 (GaZn)", "r²SCAN": 0.08, "LAK": 0.083, "HSE06": 0.083}, {"member": "cell 4, site 72, H 161 (Ga2)", "note": "Its form leaves a lasting rearrangement of the film.", "r²SCAN": 0.08, "LAK": 0.083, "HSE06": 0.082}, {"member": "cell 4, site 72, H 162 (GaZn)", "note": "Its form leaves a lasting rearrangement of the film.", "r²SCAN": 0.07, "LAK": 0.073, "HSE06": 0.072}, {"member": "cell 5, site 101, H 161 (Ga)", "note": "Its form leaves a lasting rearrangement of the film.", "r²SCAN": 0.08, "LAK": 0.084, "HSE06": 0.081}, {"member": "cell 5, site 101, H 162 (Zn2)", "note": "Its form leaves a lasting rearrangement of the film.", "r²SCAN": 0.049, "LAK": 0.05, "HSE06": 0.05}, {"member": "cell 6, site 89, H 161 (GaZn)", "note": "Its form leaves a lasting rearrangement of the film.", "r²SCAN": 0.068, "LAK": 0.07, "HSE06": 0.07}, {"member": "cell 6, site 89, H 162 (GaZn)", "note": "Its form leaves a lasting rearrangement of the film.", "r²SCAN": 0.078, "LAK": 0.08, "HSE06": 0.081}, {"member": "cell 7, site 116, H 161 (Ga)", "r²SCAN": 0.078, "LAK": 0.081, "HSE06": 0.079}, {"member": "cell 7, site 116, H 162 (GaZn)", "r²SCAN": 0.097, "LAK": 0.1, "HSE06": 0.1}, {"member": "cell 8, site 152, H 161 (GaZn)", "r²SCAN": 0.087, "LAK": 0.09, "HSE06": 0.089}, {"member": "cell 8, site 152, H 162 (Ga2)", "r²SCAN": 0.101, "LAK": 0.105, "HSE06": 0.103}], "agreement": {"margin": 0.002, "all methods": {"on_each_member's_sign": {"agree": 16, "disagree": 0}, "on_each_pair's_order": {"agree": 102, "disagree": 0, "too_close_to_tell": 18}}, "LAK against r²SCAN": {"on_each_member's_sign": {"agree": 16, "disagree": 0}, "on_each_pair's_order": {"agree": 102, "disagree": 0, "too_close_to_tell": 18}, "mean_difference": 0.00256, "mean_absolute_difference_as_percent_of_the_mean_size": 3.6, "mean_absolute_difference_in_changes_between_members_as_percent_of_their_mean_size": 4.6}, "HSE06 against r²SCAN": {"on_each_member's_sign": {"agree": 16, "disagree": 0}, "on_each_pair's_order": {"agree": 103, "disagree": 0, "too_close_to_tell": 17}, "mean_difference": 0.00194, "mean_absolute_difference_as_percent_of_the_mean_size": 2.7, "mean_absolute_difference_in_changes_between_members_as_percent_of_their_mean_size": 4.8}}}, {"quantity": "the size of ²H's C_Q at a hydroxyl's H at charge +2, in MHz", "methods_and_checks": ["Plane-wave PAW DFT in VASP 6.6.1, with the potentials In_d, Ga_d_GW, Zn, O and H, at 450 eV, in a periodic amorphous cell of about 72 metal atoms, made self-consistent at the one k-point (¼, ¼, ¼). Each run begins with a rough one in PBEsol, which in a charged cell gives a BRMIX warning, as it starts from neutral atoms. Every run is a single point at a structure that r²SCAN relaxed in our DFT code, in a cell that a learned potential had quenched. A defect's structure is a minimum from a search about one site. It needn't be the lowest there, nor its charge the stable one. The cell has one defect for about 100 O, and a uniform background cancels any charge. Its O are matched to the perfect film's by the least movement, which also names any vacant site, and a distance from the defect is from the nearest of that site and its H. r²SCAN and LAK are meta-GGAs, and HSE06 is a screened hybrid. A quadrupole coupling, as NMR sees it, is C_Q = eQV_zz/h, where V_zz is the largest principal value in size of the electric field gradient at the nucleus, with the atoms at rest and no spin. η is that tensor's asymmetry, from 0 to 1, and near 1 the sign of C_Q means little. Q is 2.85783 for ²H, −25.58 for ¹⁷O, 772 for ¹¹⁵In, 107 for ⁷¹Ga and 122 for ⁶⁷Zn, in mb (Pyykkö, Mol. Phys. 116, 1328, 2018), the last good to 8%. The cores are frozen, so their polarisation is left out. The atoms described are any H, any hydroxyl's O, the nearest metal to any H on metal and, where electrons are trapped, the nearby metal or pair of metals whose spheres gain most s electrons in r²SCAN. Beside an H, those must also match the metals that hold the electrons in our DFT code. If that leaves no O or no metal, the most changed one is added, which is that within 4 Å whose 1s level the defect moves most, up or down. In, Ga and Zn count as bonded to O within 2.65, 2.35 and 2.5 Å, and to H within 2.45, 2.2 and 2.25, and H to O within 1.3. Against PySCF's r²SCAN with all electrons in 11 small molecules, the gradients at In, Ga and Zn were on average 10 to 12% too small with the usual potentials, and 2 to 4% with semicore ones, which free the next s and p shells. With either they were about 4% too small at O, and 3% too large at H. In four cells of amorphous InGaZnO₄, semicore potentials raised In's by 10%, Ga's by 9% and Zn's by 4%. No value here is corrected for that. In five defects' cells with the usual potentials, a cutoff of 600 eV or four k-points moved an element's in r²SCAN by under 1% on average. No larger cell was tried, and no second code has repeated a film. Against seven measured couplings of Zn, Ga and O in crystalline oxides and hydroxides, r²SCAN's median miss was 20%, which misses our bar of 15%, LAK's 20% and HSE06's 18%. r²SCAN's were 20 to 26% too small at three Ga, 43% at the one Zn, and up to 17% too large at three O. With semicore potentials, which we tried afterwards, its median miss was 18%. We found none at In or H, or in a film."], "members": [{"member": "cell 1, site 138, H 162 (Ga2)", "r²SCAN": 0.265, "LAK": 0.265, "HSE06": 0.267}, {"member": "cell 2, site 115, H 162 (Zn3)", "r²SCAN": 0.259, "LAK": 0.259, "HSE06": 0.26}, {"member": "cell 3, site 78, H 162 (Zn3)", "r²SCAN": 0.242, "LAK": 0.242, "HSE06": 0.243}, {"member": "cell 4, site 72, H 162 (Ga2)", "r²SCAN": 0.289, "LAK": 0.29, "HSE06": 0.291}, {"member": "cell 5, site 101, H 162 (GaZn)", "note": "Its form leaves a lasting rearrangement of the film.", "r²SCAN": 0.3, "LAK": 0.301, "HSE06": 0.302}, {"member": "cell 6, site 89, H 162 (Zn3)", "r²SCAN": 0.262, "LAK": 0.262, "HSE06": 0.264}, {"member": "cell 7, site 116, H 162 (Ga2)", "note": "Its form leaves a lasting rearrangement of the film.", "r²SCAN": 0.265, "LAK": 0.265, "HSE06": 0.266}, {"member": "cell 8, site 152, H 162 (GaZn)", "r²SCAN": 0.266, "LAK": 0.266, "HSE06": 0.267}], "agreement": {"margin": 0.002, "all methods": {"on_each_member's_sign": {"agree": 8, "disagree": 0}, "on_each_pair's_order": {"agree": 24, "disagree": 0, "too_close_to_tell": 4}}, "LAK against r²SCAN": {"on_each_member's_sign": {"agree": 8, "disagree": 0}, "on_each_pair's_order": {"agree": 25, "disagree": 0, "too_close_to_tell": 3}, "mean_difference": 0.00025, "mean_absolute_difference_as_percent_of_the_mean_size": 0.1, "mean_absolute_difference_in_changes_between_members_as_percent_of_their_mean_size": 2.1}, "HSE06 against r²SCAN": {"on_each_member's_sign": {"agree": 8, "disagree": 0}, "on_each_pair's_order": {"agree": 24, "disagree": 0, "too_close_to_tell": 4}, "mean_difference": 0.0015, "mean_absolute_difference_as_percent_of_the_mean_size": 0.6, "mean_absolute_difference_in_changes_between_members_as_percent_of_their_mean_size": 2.8}}}, {"quantity": "the size of ¹⁷O's C_Q at the most changed O within 4 Å at charge 0, in MHz", "methods_and_checks": ["Plane-wave PAW DFT in VASP 6.6.1, with the potentials In_d, Ga_d_GW, Zn, O and H, at 450 eV, in a periodic amorphous cell of about 72 metal atoms, made self-consistent at the one k-point (¼, ¼, ¼). Each run begins with a rough one in PBEsol, which in a charged cell gives a BRMIX warning, as it starts from neutral atoms. Every run is a single point at a structure that r²SCAN relaxed in our DFT code, in a cell that a learned potential had quenched. A defect's structure is a minimum from a search about one site. It needn't be the lowest there, nor its charge the stable one. The cell has one defect for about 100 O, and a uniform background cancels any charge. Its O are matched to the perfect film's by the least movement, which also names any vacant site, and a distance from the defect is from the nearest of that site and its H. r²SCAN and LAK are meta-GGAs, and HSE06 is a screened hybrid. A quadrupole coupling, as NMR sees it, is C_Q = eQV_zz/h, where V_zz is the largest principal value in size of the electric field gradient at the nucleus, with the atoms at rest and no spin. η is that tensor's asymmetry, from 0 to 1, and near 1 the sign of C_Q means little. Q is 2.85783 for ²H, −25.58 for ¹⁷O, 772 for ¹¹⁵In, 107 for ⁷¹Ga and 122 for ⁶⁷Zn, in mb (Pyykkö, Mol. Phys. 116, 1328, 2018), the last good to 8%. The cores are frozen, so their polarisation is left out. The atoms described are any H, any hydroxyl's O, the nearest metal to any H on metal and, where electrons are trapped, the nearby metal or pair of metals whose spheres gain most s electrons in r²SCAN. Beside an H, those must also match the metals that hold the electrons in our DFT code. If that leaves no O or no metal, the most changed one is added, which is that within 4 Å whose 1s level the defect moves most, up or down. In, Ga and Zn count as bonded to O within 2.65, 2.35 and 2.5 Å, and to H within 2.45, 2.2 and 2.25, and H to O within 1.3. Against PySCF's r²SCAN with all electrons in 11 small molecules, the gradients at In, Ga and Zn were on average 10 to 12% too small with the usual potentials, and 2 to 4% with semicore ones, which free the next s and p shells. With either they were about 4% too small at O, and 3% too large at H. In four cells of amorphous InGaZnO₄, semicore potentials raised In's by 10%, Ga's by 9% and Zn's by 4%. No value here is corrected for that. In five defects' cells with the usual potentials, a cutoff of 600 eV or four k-points moved an element's in r²SCAN by under 1% on average. No larger cell was tried, and no second code has repeated a film. Against seven measured couplings of Zn, Ga and O in crystalline oxides and hydroxides, r²SCAN's median miss was 20%, which misses our bar of 15%, LAK's 20% and HSE06's 18%. r²SCAN's were 20 to 26% too small at three Ga, 43% at the one Zn, and up to 17% too large at three O. With semicore potentials, which we tried afterwards, its median miss was 18%. We found none at In or H, or in a film."], "members": [{"member": "cell 1, site 138, O 117 (Ga2)", "r²SCAN": 5.17, "LAK": 4.77, "HSE06": 5.44}, {"member": "cell 2, site 115, O 135 (Ga3)", "r²SCAN": 5.01, "LAK": 4.78, "HSE06": 5.13}, {"member": "cell 3, site 78, O 114 (GaZn2)", "r²SCAN": 5.42, "LAK": 5.05, "HSE06": 5.57}, {"member": "cell 4, site 72, O 128 (GaZn2)", "note": "Its form leaves a lasting rearrangement of the film.", "r²SCAN": 3.86, "LAK": 3.53, "HSE06": 4.02}, {"member": "cell 5, site 101, O 93 (GaZn3)", "note": "Its form leaves a lasting rearrangement of the film.", "r²SCAN": 2.53, "LAK": 2.4, "HSE06": 2.57}, {"member": "cell 6, site 89, O 120 (Ga2Zn2)", "note": "Its form leaves a lasting rearrangement of the film.", "r²SCAN": 5.41, "LAK": 5.21, "HSE06": 5.52}, {"member": "cell 7, site 116, O 102 (Ga2Zn)", "r²SCAN": 5.36, "LAK": 4.93, "HSE06": 5.59}, {"member": "cell 8, site 152, O 99 (Ga2Zn)", "r²SCAN": 5.54, "LAK": 5.15, "HSE06": 5.72}], "agreement": {"margin": 0.02, "all methods": {"on_each_member's_sign": {"agree": 8, "disagree": 0}, "on_each_pair's_order": {"agree": 23, "disagree": 3, "too_close_to_tell": 2}}, "LAK against r²SCAN": {"on_each_member's_sign": {"agree": 8, "disagree": 0}, "on_each_pair's_order": {"agree": 25, "disagree": 1, "too_close_to_tell": 2}, "mean_difference": -0.31, "mean_absolute_difference_as_percent_of_the_mean_size": 6.5, "mean_absolute_difference_in_changes_between_members_as_percent_of_their_mean_size": 12.0}, "HSE06 against r²SCAN": {"on_each_member's_sign": {"agree": 8, "disagree": 0}, "on_each_pair's_order": {"agree": 25, "disagree": 1, "too_close_to_tell": 2}, "mean_difference": 0.157, "mean_absolute_difference_as_percent_of_the_mean_size": 3.3, "mean_absolute_difference_in_changes_between_members_as_percent_of_their_mean_size": 7.9}}}, {"quantity": "the size of ¹⁷O's C_Q at a hydroxyl's O at charge +2, in MHz", "methods_and_checks": ["Plane-wave PAW DFT in VASP 6.6.1, with the potentials In_d, Ga_d_GW, Zn, O and H, at 450 eV, in a periodic amorphous cell of about 72 metal atoms, made self-consistent at the one k-point (¼, ¼, ¼). Each run begins with a rough one in PBEsol, which in a charged cell gives a BRMIX warning, as it starts from neutral atoms. Every run is a single point at a structure that r²SCAN relaxed in our DFT code, in a cell that a learned potential had quenched. A defect's structure is a minimum from a search about one site. It needn't be the lowest there, nor its charge the stable one. The cell has one defect for about 100 O, and a uniform background cancels any charge. Its O are matched to the perfect film's by the least movement, which also names any vacant site, and a distance from the defect is from the nearest of that site and its H. r²SCAN and LAK are meta-GGAs, and HSE06 is a screened hybrid. A quadrupole coupling, as NMR sees it, is C_Q = eQV_zz/h, where V_zz is the largest principal value in size of the electric field gradient at the nucleus, with the atoms at rest and no spin. η is that tensor's asymmetry, from 0 to 1, and near 1 the sign of C_Q means little. Q is 2.85783 for ²H, −25.58 for ¹⁷O, 772 for ¹¹⁵In, 107 for ⁷¹Ga and 122 for ⁶⁷Zn, in mb (Pyykkö, Mol. Phys. 116, 1328, 2018), the last good to 8%. The cores are frozen, so their polarisation is left out. The atoms described are any H, any hydroxyl's O, the nearest metal to any H on metal and, where electrons are trapped, the nearby metal or pair of metals whose spheres gain most s electrons in r²SCAN. Beside an H, those must also match the metals that hold the electrons in our DFT code. If that leaves no O or no metal, the most changed one is added, which is that within 4 Å whose 1s level the defect moves most, up or down. In, Ga and Zn count as bonded to O within 2.65, 2.35 and 2.5 Å, and to H within 2.45, 2.2 and 2.25, and H to O within 1.3. Against PySCF's r²SCAN with all electrons in 11 small molecules, the gradients at In, Ga and Zn were on average 10 to 12% too small with the usual potentials, and 2 to 4% with semicore ones, which free the next s and p shells. With either they were about 4% too small at O, and 3% too large at H. In four cells of amorphous InGaZnO₄, semicore potentials raised In's by 10%, Ga's by 9% and Zn's by 4%. No value here is corrected for that. In five defects' cells with the usual potentials, a cutoff of 600 eV or four k-points moved an element's in r²SCAN by under 1% on average. No larger cell was tried, and no second code has repeated a film. Against seven measured couplings of Zn, Ga and O in crystalline oxides and hydroxides, r²SCAN's median miss was 20%, which misses our bar of 15%, LAK's 20% and HSE06's 18%. r²SCAN's were 20 to 26% too small at three Ga, 43% at the one Zn, and up to 17% too large at three O. With semicore potentials, which we tried afterwards, its median miss was 18%. We found none at In or H, or in a film."], "members": [{"member": "cell 1, site 138, O 117 (Ga2)", "r²SCAN": 7.15, "LAK": 6.94, "HSE06": 7.29}, {"member": "cell 2, site 115, O 149 (Zn3)", "r²SCAN": 5.89, "LAK": 6.05, "HSE06": 5.98}, {"member": "cell 3, site 78, O 155 (Zn3)", "r²SCAN": 4.73, "LAK": 4.92, "HSE06": 4.83}, {"member": "cell 4, site 72, O 95 (Ga2)", "r²SCAN": 7.52, "LAK": 7.26, "HSE06": 7.68}, {"member": "cell 5, site 101, O 120 (GaZn)", "note": "Its form leaves a lasting rearrangement of the film.", "r²SCAN": 7.1, "LAK": 6.93, "HSE06": 7.19}, {"member": "cell 6, site 89, O 157 (Zn3)", "r²SCAN": 5.55, "LAK": 5.84, "HSE06": 5.64}, {"member": "cell 7, site 116, O 90 (Ga2)", "note": "Its form leaves a lasting rearrangement of the film.", "r²SCAN": 7.39, "LAK": 7.18, "HSE06": 7.52}, {"member": "cell 8, site 152, O 125 (GaZn)", "r²SCAN": 6.07, "LAK": 6.23, "HSE06": 6.15}], "agreement": {"margin": 0.02, "all methods": {"on_each_member's_sign": {"agree": 8, "disagree": 0}, "on_each_pair's_order": {"agree": 27, "disagree": 0, "too_close_to_tell": 1}}, "LAK against r²SCAN": {"on_each_member's_sign": {"agree": 8, "disagree": 0}, "on_each_pair's_order": {"agree": 27, "disagree": 0, "too_close_to_tell": 1}, "mean_difference": -0.00625, "mean_absolute_difference_as_percent_of_the_mean_size": 3.2, "mean_absolute_difference_in_changes_between_members_as_percent_of_their_mean_size": 21.7}, "HSE06 against r²SCAN": {"on_each_member's_sign": {"agree": 8, "disagree": 0}, "on_each_pair's_order": {"agree": 28, "disagree": 0}, "mean_difference": 0.11, "mean_absolute_difference_as_percent_of_the_mean_size": 1.7, "mean_absolute_difference_in_changes_between_members_as_percent_of_their_mean_size": 2.8}}}, {"quantity": "the size of ⁶⁷Zn's C_Q at the nearest metal to an H on metal at charge 0, in MHz", "methods_and_checks": ["Plane-wave PAW DFT in VASP 6.6.1, with the potentials In_d, Ga_d_GW, Zn, O and H, at 450 eV, in a periodic amorphous cell of about 72 metal atoms, made self-consistent at the one k-point (¼, ¼, ¼). Each run begins with a rough one in PBEsol, which in a charged cell gives a BRMIX warning, as it starts from neutral atoms. Every run is a single point at a structure that r²SCAN relaxed in our DFT code, in a cell that a learned potential had quenched. A defect's structure is a minimum from a search about one site. It needn't be the lowest there, nor its charge the stable one. The cell has one defect for about 100 O, and a uniform background cancels any charge. Its O are matched to the perfect film's by the least movement, which also names any vacant site, and a distance from the defect is from the nearest of that site and its H. r²SCAN and LAK are meta-GGAs, and HSE06 is a screened hybrid. A quadrupole coupling, as NMR sees it, is C_Q = eQV_zz/h, where V_zz is the largest principal value in size of the electric field gradient at the nucleus, with the atoms at rest and no spin. η is that tensor's asymmetry, from 0 to 1, and near 1 the sign of C_Q means little. Q is 2.85783 for ²H, −25.58 for ¹⁷O, 772 for ¹¹⁵In, 107 for ⁷¹Ga and 122 for ⁶⁷Zn, in mb (Pyykkö, Mol. Phys. 116, 1328, 2018), the last good to 8%. The cores are frozen, so their polarisation is left out. The atoms described are any H, any hydroxyl's O, the nearest metal to any H on metal and, where electrons are trapped, the nearby metal or pair of metals whose spheres gain most s electrons in r²SCAN. Beside an H, those must also match the metals that hold the electrons in our DFT code. If that leaves no O or no metal, the most changed one is added, which is that within 4 Å whose 1s level the defect moves most, up or down. In, Ga and Zn count as bonded to O within 2.65, 2.35 and 2.5 Å, and to H within 2.45, 2.2 and 2.25, and H to O within 1.3. Against PySCF's r²SCAN with all electrons in 11 small molecules, the gradients at In, Ga and Zn were on average 10 to 12% too small with the usual potentials, and 2 to 4% with semicore ones, which free the next s and p shells. With either they were about 4% too small at O, and 3% too large at H. In four cells of amorphous InGaZnO₄, semicore potentials raised In's by 10%, Ga's by 9% and Zn's by 4%. No value here is corrected for that. In five defects' cells with the usual potentials, a cutoff of 600 eV or four k-points moved an element's in r²SCAN by under 1% on average. No larger cell was tried, and no second code has repeated a film. Against seven measured couplings of Zn, Ga and O in crystalline oxides and hydroxides, r²SCAN's median miss was 20%, which misses our bar of 15%, LAK's 20% and HSE06's 18%. r²SCAN's were 20 to 26% too small at three Ga, 43% at the one Zn, and up to 17% too large at three O. With semicore potentials, which we tried afterwards, its median miss was 18%. We found none at In or H, or in a film."], "members": [{"member": "cell 1, site 138, Zn 63 (3 O and 1 H)", "r²SCAN": 30.6, "LAK": 31.0, "HSE06": 31.5}, {"member": "cell 2, site 115, Zn 41 (3 O and 1 H)", "r²SCAN": 16.5, "LAK": 16.9, "HSE06": 17.1}, {"member": "cell 2, site 115, Zn 49 (3 O and 2 H)", "r²SCAN": 11.1, "LAK": 11.3, "HSE06": 11.5}, {"member": "cell 3, site 78, Zn 43 (3 O and 1 H)", "r²SCAN": 18.4, "LAK": 18.6, "HSE06": 18.9}, {"member": "cell 4, site 72, Zn 39 (3 O and 1 H)", "note": "Its form leaves a lasting rearrangement of the film.", "r²SCAN": 22.1, "LAK": 22.4, "HSE06": 22.6}, {"member": "cell 5, site 101, Zn 70 (3 O and 1 H)", "note": "Its form leaves a lasting rearrangement of the film.", "r²SCAN": 20.9, "LAK": 21.2, "HSE06": 21.8}, {"member": "cell 8, site 152, Zn 66 (3 O and 1 H)", "r²SCAN": 17.2, "LAK": 17.4, "HSE06": 17.6}], "agreement": {"margin": 0.2, "all methods": {"on_each_member's_sign": {"agree": 7, "disagree": 0}, "on_each_pair's_order": {"agree": 21, "disagree": 0}}, "LAK against r²SCAN": {"on_each_member's_sign": {"agree": 7, "disagree": 0}, "on_each_pair's_order": {"agree": 21, "disagree": 0}, "mean_difference": 0.286, "mean_absolute_difference_as_percent_of_the_mean_size": 1.5, "mean_absolute_difference_in_changes_between_members_as_percent_of_their_mean_size": 1.5}, "HSE06 against r²SCAN": {"on_each_member's_sign": {"agree": 7, "disagree": 0}, "on_each_pair's_order": {"agree": 21, "disagree": 0}, "mean_difference": 0.6, "mean_absolute_difference_as_percent_of_the_mean_size": 3.1, "mean_absolute_difference_in_changes_between_members_as_percent_of_their_mean_size": 3.5}}}]}